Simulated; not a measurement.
{"series": "adsorption of a growth species, as the crystal changes (reaction: As₄(g) → As₄*; face: (001)-2×2; cover: H)", "what_changes": "the crystal", "about": "These values are gathered from the members' own records, and the series may have further members that aren't given here. A pair of members is compared in the methods that have both. The methods disagree on it if two put it in opposite orders, each by more than any stated margin, and it's otherwise too close to tell if one is within that margin. Signs are counted likewise. A percentage is null where the mean size is within the margin. Agreement between methods doesn't show that they're right.", "quantities": [{"quantity": "the adsorption energy, in eV", "methods_and_checks": ["Plane-wave PAW DFT on slabs in VASP 6.6.1, with no zero-point terms. A learned potential proposed the structures, r²SCAN+rVV10 converged them, and any other method is a single point on those. This sort of step hasn't been checked against measurements. Where 17 of our saddles' energies from the gas were set against experiments, mostly for small molecules on silicon and metals, r²SCAN+rVV10 was off by 0.38 eV on average (70% of their mean size), and too low in 16. On the same structures the error was 0.30 eV (55%) in rev-vdW-DF2, 0.28 eV (51%) in RPBE. These checks, and any counts of repeated searches, are from calculations in our DFT code, another code. On our DFT code's structures for 81 cases, VASP's barriers and energies differed from that code's by a mean 0.016 eV in r²SCAN+rVV10 (1.4% of their mean size), by 0.009 eV or less in HSE06-D3(BJ) and RPBE (under 1%), and by 0.031 eV in rev-vdW-DF2 (3%). In the 38 quickest of 64 cases that were repeated whole, r²SCAN+rVV10's values differed by a median 0.013 eV (1%). But three of those searches ended with another path or site, and had values up to fourfold, or 1.5 eV, apart. RPBE has no dispersion term, so can put a state that dispersion binds, as it does a large adsorbed molecule, far too high. The methods' agreement is therefore also counted without it."], "members": [{"member": "GaP", "r²SCAN+rVV10": -0.55, "HSE06-D3(BJ)": -0.9, "rev-vdW-DF2": -0.52, "RPBE": 0.3}, {"member": "InP", "r²SCAN+rVV10": -0.64, "HSE06-D3(BJ)": -0.99, "rev-vdW-DF2": -0.59, "RPBE": 0.3}], "agreement": {"margin": 0.03, "all methods but RPBE": {"on_each_member's_sign": {"agree": 2, "disagree": 0}, "on_each_pair's_order": {"agree": 1, "disagree": 0}}, "all methods": {"on_each_member's_sign": {"agree": 0, "disagree": 2}, "on_each_pair's_order": {"agree": 0, "disagree": 0, "too_close_to_tell": 1}}, "HSE06-D3(BJ) against r²SCAN+rVV10": {"on_each_member's_sign": {"agree": 2, "disagree": 0}, "on_each_pair's_order": {"agree": 1, "disagree": 0}, "mean_difference": -0.35, "mean_absolute_difference_as_percent_of_the_mean_size": 58.8, "mean_absolute_difference_in_changes_between_members_as_percent_of_their_mean_size": 0.0}, "rev-vdW-DF2 against r²SCAN+rVV10": {"on_each_member's_sign": {"agree": 2, "disagree": 0}, "on_each_pair's_order": {"agree": 1, "disagree": 0}, "mean_difference": 0.04, "mean_absolute_difference_as_percent_of_the_mean_size": 6.7, "mean_absolute_difference_in_changes_between_members_as_percent_of_their_mean_size": 22.2}, "RPBE against r²SCAN+rVV10": {"on_each_member's_sign": {"agree": 0, "disagree": 2}, "on_each_pair's_order": {"agree": 0, "disagree": 0, "too_close_to_tell": 1}, "mean_difference": 0.895, "mean_absolute_difference_as_percent_of_the_mean_size": 150.4, "mean_absolute_difference_in_changes_between_members_as_percent_of_their_mean_size": 100.0}}}]}